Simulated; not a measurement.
{"formula": "CoPd2Ag", "space_group": "R3m", "property": "magnetic ground state among collinear orders", "method": {"name": "r²SCAN", "program": "dft", "known_error": "On metals of V to Ni other than oxides and halides in our tests, it told rightly whether a magnet has a net moment or is an antiferromagnet in 82 of 96, made strong magnets' net moments 14% too large on average, and gave moments to 13 of 22 that have no magnetic order. Its competing phases and elements may have used any of our builds. Put on one zero, their energies agreed within 0.13 meV per atom in nine of ten, but about one magnetic run in fifty ended in another state."}, "notes": ["The moments are spins alone, and a site's is that within a sphere whose radius is about 0.4 of its atom's shortest bond.", "A label such as Pd1 counts that element's sites, in the structure's order.", "Moments that are too large can reverse the polarisation's sign, as they do in iron.", "r²SCAN puts the magnetic metals Cr, Fe and Co too low in energy beside many of their compounds, so one that has been made can seem unstable, most of all where that element is among its competing phases.", "In our tests r²SCAN made most magnetic metals' net moments too large, a few by over half. A weak moment can be several times too large, and even a large one may not be real."], "caution": "Some of these results are doubtful; see the notes after them.", "values": {"magnetic_order": "ferromagnetic", "kind_of_order_is_decided_in_this_method": true, "net_moment_μB_per_formula_unit": 2.53, "magnetisation_T": 0.5, "site_moments_μB": {"Co": 2.25, "Pd1": 0.2, "Pd2": 0.19}, "spin_polarisation_at_fermi_level_percent": -66, "list_of_orders": [{"order": "parallel spins", "energy_meV_per_magnetic_atom": 0}, {"order": "spins opposed in none of the Co–Co pairs at 2.75 Å, none at 4.76 Å and all at 9.10 Å", "energy_meV_per_magnetic_atom": 2.4}, {"order": "spins opposed in 1/3 of the Co–Co pairs at 2.75 Å, 2/3 at 4.76 Å and 5/6 at 9.10 Å", "energy_meV_per_magnetic_atom": 37}, {"order": "spins opposed in 1/3 of the Co–Co pairs at 2.75 Å, 2/3 at 4.76 Å and 1/6 at 9.10 Å", "energy_meV_per_magnetic_atom": 49}]}, "structure": {"cell": {"a": 2.754, "c": 26.816}, "sites": [["Co", "3a", 0, 0, 0], ["Pd", "3a", 0, 0, 0.4103], ["Pd", "3a", 0, 0, 0.5897], ["Ag", "3a", 0, 0, 0.1668]], "relaxed_in": "r²SCAN", "starting_structure": "a calculated one from the Alexandria database"}, "ground_state": {"method": "r²SCAN", "program": "dft", "energy_above_hull_meV_per_atom": 83}, "notes_on_the_results": {"notes": ["By their coarse meshes of k-points, the list's energies can be several meV off.", "The polarisation is averaged over about 0.1 eV, and is negative since it favours the minority spin.", "This is the lowest state found from eight collinear starts. The list's distances and energies, per Co, are from rougher runs with fewer k-points, on the structure relaxed from parallel spins. With the two compared states relaxed and with the full k-points, the best other state lies 7.0 meV per Co higher. The list leaves out further states, from +64 up."]}}